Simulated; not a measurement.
{"formula": "LiAlGe", "space_group": "F-43m", "property": "electronic permittivity and Born charges", "method": {"name": "HSE06 perturbation theory, with the ions held, on the structure from r²SCAN", "program": "dft", "known_error": "In our tests of HSE06 on 19 crystals without moments, the electronic permittivity was typically 2% from the measured one, and at worst 35% too low."}, "notes": ["The indices and the reflectance, at normal incidence, hold well below the gap and above the vibrations, and the polarisability is by Clausius and Mossotti's relation.", "The structure's stability wasn't tested in HSE06."], "caution": "Some of these results are doubtful; see the notes after them.", "structure": {"cell": {"a": 5.968}, "sites": [["Li", "4a", 0, 0, 0], ["Al", "4b", 0.5, 0.5, 0.5], ["Ge", "4c", 0.25, 0.25, 0.25]], "relaxed_in": "r²SCAN", "starting_structure": "a measured one from the Crystallography Open Database"}, "values": {"electronic_permittivity": 13.5, "refractive_index": 3.67, "principal_refractive_indices": [3.668, 3.668, 3.668], "birefringence": 0.0, "reflectance_below_the_gap": 0.327, "electronic_polarisability_Å3_per_formula_unit": 10.2, "electronic_permittivity_tensor": [[13.5, 0, 0], [0, 13.5, 0], [0, 0, 13.5]], "born_charges_e": [{"site": "Li", "mean": 0.99}, {"site": "Al", "mean": 1.7}, {"site": "Ge", "mean": -2.69}]}, "ground_state": {"method": "r²SCAN", "program": "dft", "energy_above_hull_meV_per_atom": 0, "magnetic_order": "none"}, "notes_on_the_results": {"notes": ["Where the gap without exact exchange is narrow or closed, as it is here, HSE06's electronic permittivity can be far off.", "The remaining notes are on the crystal's structure and ground state.", "Learned potentials relaxed some other structures of this formula and put them higher, and DFT didn't calculate them, so one may still be lower.", "In r²SCAN, a gap as narrow as this crystal's is often half the real one, or less."]}, "run_times": {"this_property": ["HSE06 single point (3 atoms, 5×5×5 k-mesh): 4 s on 16 vCPUs (AMD EPYC).", "HSE06 DFPT permittivity and Born charges with their ground state (3 atoms, 5×5×5 k-mesh, 8×8×8 non-uniform k-mesh for the field's response in a reduced basis, 3×3×3 k-mesh for the exact exchange in that response): 63 s on 16 vCPUs (AMD EPYC).", "Together these used 18 vCPU-minutes."]}}